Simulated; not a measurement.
{"formula": "Na2SO3", "space_group": "P-3", "property": "phonon spectrum", "method": {"name": "harmonic phonons by finite displacements in r²SCAN", "program": "The DFT code for the forces and phonopy 4.13 for the interpolation, with our own scripts for the force constants and sums", "known_error": "In our tests of r²SCAN on insulators without moments, the highest optical frequency at Γ, without any longitudinal shift, was typically 1.3% from the measured one (91 crystals) and the entropy at 298 K 1.2% (62), with nine in ten within about 6 and 4%, but one soft polar mode was 30% too low."}, "notes": ["The force constants are from frozen waves at 4 distinct wavevectors, on a superlattice that is at least 10 Å across.", "The LO–TO splitting is from Born charges and ε∞ found by perturbation theory with r²SCAN.", "The optical frequencies at Γ are without the shift of the longitudinal modes.", "The sums over the modes are given whether or not the crystal survives to each temperature, and leave out anharmonicity and thermal expansion.", "An instability between the calculated wavevectors could be missed, as could a weak one to a uniform strain.", "The Debye temperature is that of a Debye spectrum with the same mean frequency, and can lie far from the usual one, which rests on the sound waves.", "The dispersion's lines are in the reciprocal axes of the conventional cell, and run from Γ up to the wave that doubles the primitive cell. A point with * is interpolated, which is least sure for the lowest branches, and can make a real mode imaginary. At ζ = 0 the longitudinal modes have their shift for that direction.", "The remaining notes are on the crystal's structure and ground state.", "The gap in r²SCAN is typically 20 to 30% too narrow, by our tests."], "caution": "The crystal's structure or ground state is in some doubt; see the notes after the results.", "values": {"has_imaginary_modes": false, "highest_frequency_cm-1": 1040, "optical_frequencies_at_gamma_cm-1": [90, 90, 131, 131, 134, 136, 151, 151, 166, 175, 180, 180, 188, 188, 190, 196, 196, 202, 240, 240, 275, 489, 489, 491, 491, 619, 628, 938, 938, 948, 948, 974, 979], "highest_longitudinal_frequency_at_gamma_cm-1": 1040, "frequencies_at_zone_boundary_cm-1": {"M": [24, 84, 88, 104, 110, 116, 128, 136, 146, 150, 158, 161, 167, 169, 187, 189, 193, 198, 207, 212, 220, 244, 250, 280, 486, 488, 492, 501, 620, 624, 936, 956, 962, 970, 986, 1033], "A": [60, 60, 76, 76, 110, 127, 130, 130, 149, 162, 162, 165, 174, 181, 181, 182, 182, 192, 194, 194, 238, 238, 244, 301, 484, 484, 496, 496, 628, 633, 941, 941, 945, 945, 979, 996], "L": [61, 66, 107, 110, 112, 118, 128, 138, 142, 143, 160, 162, 168, 176, 187, 189, 196, 199, 212, 214, 240, 242, 247, 265, 482, 490, 494, 496, 622, 624, 942, 951, 967, 969, 990, 1010]}, "dispersion_cm-1": {"(ζ, 0, 0)": {"ζ = 0": [0, 0, 0, 90, 90, 131, 134, 135, 136, 151, 151, 166, 175, 180, 188, 188, 190, 190, 196, 202, 214, 240, 275, 287, 489, 491, 491, 497, 619, 628, 938, 938, 948, 974, 979, 1040], "ζ = 1/4*": [31, 50, 89, 102, 103, 116, 126, 135, 140, 150, 155, 157, 163, 175, 181, 187, 191, 199, 204, 208, 221, 245, 266, 279, 487, 490, 492, 499, 619, 627, 936, 947, 954, 976, 980, 1037], "ζ = 1/2": [24, 84, 88, 104, 110, 116, 128, 136, 146, 150, 158, 161, 167, 169, 187, 189, 193, 198, 207, 212, 220, 244, 250, 280, 486, 488, 492, 501, 620, 624, 936, 956, 962, 970, 986, 1033]}, "(ζ, ζ, 0)": {"ζ = 0": [0, 0, 0, 90, 90, 131, 134, 135, 136, 151, 151, 166, 175, 180, 188, 188, 190, 190, 196, 202, 214, 240, 275, 287, 489, 491, 491, 497, 619, 628, 938, 938, 948, 974, 979, 1040], "ζ = 1/3*": [64, 64, 76, 115, 115, 116, 126, 137, 137, 146, 146, 178, 178, 183, 186, 187, 187, 198, 210, 214, 214, 247, 247, 274, 484, 490, 497, 497, 622, 622, 953, 953, 960, 977, 977, 1029], "ζ = 1/2": [24, 84, 88, 104, 110, 116, 128, 136, 146, 150, 158, 161, 167, 169, 187, 189, 193, 198, 207, 212, 220, 244, 250, 280, 486, 488, 492, 501, 620, 624, 936, 956, 962, 970, 986, 1033]}, "(0, 0, ζ)": {"ζ = 0": [0, 0, 0, 90, 90, 131, 131, 136, 144, 151, 151, 166, 180, 180, 180, 188, 188, 190, 196, 196, 240, 240, 251, 307, 489, 489, 491, 491, 628, 634, 938, 938, 948, 948, 979, 996], "ζ = 1/4*": [33, 33, 64, 90, 90, 126, 126, 137, 149, 158, 158, 167, 177, 180, 180, 187, 187, 187, 194, 194, 239, 239, 248, 305, 485, 485, 494, 494, 628, 633, 939, 939, 947, 947, 979, 996], "ζ = 1/2": [60, 60, 76, 76, 110, 127, 130, 130, 149, 162, 162, 165, 174, 181, 181, 182, 182, 192, 194, 194, 238, 238, 244, 301, 484, 484, 496, 496, 628, 633, 941, 941, 945, 945, 979, 996]}}, "density_of_states": {"bin_width_cm-1": 100, "percent_of_modes": [9, 41, 17, 0, 11, 0, 6, 0, 0, 14, 3]}, "mean_frequency_cm-1": 360, "mean_frequency_by_element_cm-1": {"Na": 181, "S": 513, "O": 429}, "debye_temperature_of_the_mean_frequency_K": 691, "widest_gap_cm-1": 302, "branch_groups": [{"branches": 24, "range_cm-1": [0, 307], "kinetic_energy_percent": {"Na": 50, "O": 39, "S": 12}}, {"branches": 4, "range_cm-1": [481, 501], "kinetic_energy_percent": {"O": 87, "S": 12}}, {"branches": 2, "range_cm-1": [619, 634], "kinetic_energy_percent": {"O": 66, "S": 33}}, {"branches": 6, "range_cm-1": [936, 1040], "kinetic_energy_percent": {"O": 65, "S": 34}}], "zero_point_energy_meV_per_atom": 67.0, "vibrational_free_energy_meV_per_atom": {"50 K": 67, "100 K": 64, "200 K": 52, "298 K": 31, "600 K": -68, "1000 K": -254}, "vibrational_entropy_J_per_K_mol_atoms": {"50 K": 1.9, "100 K": 7.2, "200 K": 16.6, "298 K": 23.7, "600 K": 38.4, "1000 K": 50.4}, "isochoric_heat_capacity_J_per_K_mol_atoms": {"50 K": 4.4, "100 K": 10.8, "200 K": 16.3, "298 K": 19.0, "600 K": 22.7, "1000 K": 24.0}, "isochoric_specific_heat_at_298_K_J_per_g_K": 0.905, "mean_on_site_force_constant_N_per_m": {"Na": 50, "S": 752, "O": 277}, "rms_displacement_along_one_axis_at_298_K_Å": {"Na": 0.137, "S": 0.1, "O": 0.143}, "rms_displacement_along_one_axis_at_0_K_Å": {"Na": 0.069, "S": 0.048, "O": 0.071}, "rms_displacement_by_axis_at_298_K_Å": {"Na": {"c": 0.138, "perpendicular to c": 0.137}, "S": {"c": 0.1, "perpendicular to c": 0.101}, "O": {"c": 0.166, "perpendicular to c": 0.13}}}, "measured": ["The measured heat capacity is 20.05 J/(K·mol of atoms), at 298 K, from a thermochemical table (quoted by the CRC Handbook of Chemistry and Physics, 2000).", "The measured standard entropy is 24.32 J/(K·mol of atoms), at 298 K, from a thermochemical table (quoted by the CRC Handbook of Chemistry and Physics, 2000).", "A measured heat capacity is at constant pressure, and so tends to lie above one at constant volume. It also includes any share of the spins and of the conduction electrons.", "A measured entropy includes any share of the spins and of the conduction electrons, and what expansion adds, which a value at a fixed volume leaves out.", "Measured: heat capacity 28.7 cal/(mol K) (single crystal, 298 K).", "Measured: heat capacity 120.25 J/(mol K) (298 K).", "Measured: standard entropy 146 J/(mol K) (trigonal, 298 K).", "Measured: standard entropy 145.94 J/(mol K) (298 K)."], "structure": {"cell": {"a": 5.45, "c": 6.051}, "sites": [["Na", "1a", 0, 0, 0], ["Na", "1b", 0, 0, 0.5], ["Na", "2d", "1/3", "2/3", 0.1598], ["S", "2d", "1/3", "2/3", 0.664], ["O", "6g", 0.1213, 0.3809, 0.7669]], "relaxed_in": "r²SCAN", "starting_structure": "a calculated one from the Materials Project"}, "ground_state": {"method": "r²SCAN", "program": "dft", "energy_above_hull_meV_per_atom": 69, "magnetic_order": "none"}, "notes_on_the_results": {"notes": ["The zone's boundary is listed only where a wave doubles the cell. The softest mode there has 53% of its kinetic energy on O, 37% on Na and 10% on S, and moves the atoms mostly perpendicular to c. O moves furthest.", "The remaining notes are on the crystal's structure and ground state.", "Learned potentials relaxed some other structures of this formula and put them higher, and DFT didn't calculate them, so one may still be lower."]}, "run_times": {"this_property": ["r²SCAN single point, 60 runs: from 7 s (12 atoms, 72 k-points) to 28 s (24 atoms, 36 k-points) on 4 vCPUs (AMD EPYC), summing to 20 min.", "r²SCAN DFPT permittivity and Born charges with their ground state (12 atoms, 72 k-points, further k-points of its own for the field's response): 7 s on 4 vCPUs (AMD EPYC 9R45).", "phonopy, phonon spectrum and thermal properties from given force constants (12 atoms): 18 s on 4 vCPUs (Intel Xeon).", "phonopy, phonon density of states from given force constants (12 atoms): 8 s on 4 vCPUs (Intel Xeon).", "phonopy, phonon dispersion from given force constants (12 atoms): 1 s on 4 vCPUs (Intel Xeon).", "Together these used 83 vCPU-minutes."]}}